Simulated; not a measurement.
{"series": "Capture at the (+2/+1) level of Pt_Si in silicon, alone and with a neighbouring defect", "what_changes": "the neighbour", "about": "These values are gathered from the members' own records, and the series may have further members that aren't given here. A pair of members is compared in the methods that have both. The methods disagree on it if two put it in opposite orders, each by more than any stated margin, and it's otherwise too close to tell if one is within that margin. Signs are counted likewise. A percentage is null where the mean size is within the margin. Agreement between methods doesn't show that they're right.", "quantities": [{"quantity": "the level above the valence band, in eV", "methods_and_checks": ["DFT, in supercells of 120 to 224 sites, with the screened hybrid HSE06, r²SCAN with 1/ε∞ of exact exchange (DD-r²SCAN), the middle-range hybrid HISS and plain r²SCAN. Each has its own band edges and its own curves, along the line between the two charges' minima. A small v is a vacancy. HSE06's levels passed their lab check, missing 55 measured ones, mostly in Si, Ge and GaN, by 0.13 eV on average (10% of the gap), while HISS's and r²SCAN's failed it. HSE06's differences within a host missed by 0.14 eV, nearly their own mean size, its only three in oxides were about 0.4 eV too shallow, and no gate oxide or silicon nitride was checked."], "members": [{"member": "Pt_Si", "note": "It's outside the gap in r²SCAN.", "HSE06": 0.04, "DD-r²SCAN": 0.04, "HISS": 0.09, "r²SCAN": -0.06}, {"member": "Pt_Si–Na_i", "note": "Its own record has further notes. It's outside the gap in HSE06 and r²SCAN.", "HSE06": 0.0, "DD-r²SCAN": 0.03, "r²SCAN": -0.09}, {"member": "Pt_Si–S_Si", "HSE06": 0.29, "DD-r²SCAN": 0.26, "HISS": 0.4, "r²SCAN": 0.12}, {"member": "Ge_Si–Pt_Si", "note": "Its own record has further notes. It's outside the gap in r²SCAN.", "HSE06": 0.08, "DD-r²SCAN": 0.08, "HISS": 0.14, "r²SCAN": -0.03}, {"member": "Pt_Si–Se_Si", "HSE06": 0.29, "DD-r²SCAN": 0.27, "HISS": 0.4, "r²SCAN": 0.12}, {"member": "Pt_Si–Sn_Si", "note": "It's outside the gap in r²SCAN.", "HSE06": 0.04, "DD-r²SCAN": 0.04, "HISS": 0.09, "r²SCAN": -0.06}, {"member": "Pt_Si–Te_Si", "HSE06": 0.25, "DD-r²SCAN": 0.23, "HISS": 0.35, "r²SCAN": 0.09}]}, {"quantity": "the mean of the two charges' relaxation energies, in eV", "methods_and_checks": ["DFT, in supercells of 120 to 224 sites, with the screened hybrid HSE06, r²SCAN with 1/ε∞ of exact exchange (DD-r²SCAN), the middle-range hybrid HISS and plain r²SCAN. Each has its own band edges and its own curves, along the line between the two charges' minima. A small v is a vacancy. These missed their lab check: 20 in HSE06, mostly in GaN, were too large by 0.17 eV on average (53% of their mean), as an offset and not a factor, though changes within a host were good to 28%."], "members": [{"member": "Pt_Si", "HSE06": 0.13, "DD-r²SCAN": 0.12, "HISS": 0.15, "r²SCAN": 0.07}, {"member": "Pt_Si–Na_i", "note": "Its own record has further notes.", "HSE06": 0.14, "DD-r²SCAN": 0.13, "HISS": 0.17}, {"member": "Pt_Si–S_Si", "HSE06": 0.12, "DD-r²SCAN": 0.12, "HISS": 0.14, "r²SCAN": 0.09}, {"member": "Ge_Si–Pt_Si", "note": "Its own record has further notes.", "HSE06": 0.14, "HISS": 0.16, "r²SCAN": 0.07}, {"member": "Pt_Si–Se_Si", "HSE06": 0.13, "DD-r²SCAN": 0.12, "HISS": 0.15, "r²SCAN": 0.09}, {"member": "Pt_Si–Sn_Si", "note": "r²SCAN's rests on an extended curve.", "HSE06": 0.14, "DD-r²SCAN": 0.12, "HISS": 0.16}, {"member": "Pt_Si–Te_Si", "HSE06": 0.14, "DD-r²SCAN": 0.13, "HISS": 0.16}]}, {"quantity": "the classical barrier to capturing an electron, in eV, where the level is in the gap and the curves give one under 2.5"}, {"quantity": "the classical barrier to capturing a hole, in eV, where the level is in the gap and the curves give one under 2.5", "methods_and_checks": ["DFT, in supercells of 120 to 224 sites, with the screened hybrid HSE06, r²SCAN with 1/ε∞ of exact exchange (DD-r²SCAN), the middle-range hybrid HISS and plain r²SCAN. Each has its own band edges and its own curves, along the line between the two charges' minima. A small v is a vacancy. These missed their lab check: half of 16 in HSE06 were 0.12 to 2.3 eV where the measured activation energy is under 0.09, so a high one doesn't show that the real capture is slow."], "members": [{"member": "Pt_Si", "HSE06": 0.02, "DD-r²SCAN": 0.01, "HISS": 0.01}, {"member": "Pt_Si–Na_i", "note": "Its own record has further notes.", "DD-r²SCAN": 0.02, "HISS": 0.01}, {"member": "Pt_Si–S_Si", "HSE06": 0.06, "DD-r²SCAN": 0.05, "r²SCAN": 0.0}, {"member": "Ge_Si–Pt_Si", "note": "Its own record has further notes.", "HSE06": 0.01, "DD-r²SCAN": 0.0, "HISS": 0.0}, {"member": "Pt_Si–Se_Si", "HSE06": 0.05, "DD-r²SCAN": 0.04, "r²SCAN": 0.0}, {"member": "Pt_Si–Sn_Si", "HSE06": 0.02, "DD-r²SCAN": 0.01, "HISS": 0.01}, {"member": "Pt_Si–Te_Si", "HSE06": 0.02, "DD-r²SCAN": 0.02, "HISS": 0.06, "r²SCAN": 0.0}]}]}